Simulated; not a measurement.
{"reaction": "[Cu(H₂O)₆]²⁺ + C₆H₄NO₂⁻ ⇌ [Cu(C₆H₄NO₂)(H₂O)₄]⁺ + 2 H₂O", "what": "Binding of C₆H₄NO₂⁻, to give Cu(II) with 1 × picolinate, at a net charge of +1", "ligand": {"name": "picolinate", "as_a_neutral_molecule": "C₆H₅NO₂", "SMILES_without_its_movable_protons,_and_with_its_donors_numbered": "[n:1]1ccccc1C([O-:2])=[O:3]"}, "about": "An equilibrium in water at 25 °C and infinite dilution, of the sort that decides what wet etches, cleans and polishes dissolve and keep in solution. A complex here has one central atom, and is given in its lowest form found, with whatever number of bound waters that has. Ions and ligands are crossed to fill series, so many of these species would really precipitate, polymerise or react further, or form too slowly to be seen, and none of that is considered.", "series": ["Binding of C₆H₄NO₂⁻, to give M(II) with 1 × picolinate, at a net charge of +1", "Binding of L, with a charge of −1, to give Cu(II) with 1 × L, at a net charge of +1", "Binding of C₆H₄NO₂⁻, to give Cu(II) with n × picolinate, at a net charge of +2 − n"], "method": {"solvent": "There are two models of the water, both inside a continuum. The fuller one gives each solute 12 explicit outer waters, beyond any that are bound to its centre. The other has no outer waters. The continuum has no hydrogen bonds, and hydrates small or highly charged ions too weakly, so without outer waters a reaction that neutralises charge is often too favourable by many powers of ten.", "structures": "The learned potential OrbMol-v2, with a cheap continuum and corrections from DFT, searched the number of bound waters, the donors, the protons' places, the shape and the conformation. The lowest forms were then relaxed in B3LYP-D4 by PySCF, in C-PCM water with SMD's radii, with def2-SVP on H to F, def2-TZVP on heavier atoms (less the main groups' f functions), and diffuse functions on N, chalcogens and halogens. They were ranked by their free energy in ωB97M-V, the main method, less 8 kJ/mol for each bound water, which is our estimate of its gain from outer waters. The lowest was given outer waters, as were any close second and any likely form with one or two more bound waters, which may last only among outer ones. The lowest of those was then taken, by that method and the potential's vibrations, or by DFT's own where those were in doubt. It's used in every method. The model with no outer waters uses the form from which that cluster was begun, which needn't be its own lowest. Except under its clusters, a species is described below as it is with no outer waters.", "outer_waters": "The learned potential searched about 250 arrangements of the outer waters on that form, and B3LYP-D4 relaxed the whole of the likeliest cluster in which the solute keeps its protons and ligands. Its vibrations are from one-sided differences of DFT's forces, less the potential's estimate of their anharmonic error. A solute X has the chemical potential of X(H₂O)₁₂, less that of (H₂O)₁₂ at a twelfth of the liquid's concentration. One minimum so stands for the liquid's many arrangements. Bound waters may come off as it relaxes, which leaves more than 12 outer ones, and those further ones are subtracted at water's own chemical potential. The solute's conformation isn't searched again among the waters, so it may keep an inner hydrogen bond that they would really open. A free ligand, or an ion with only water's ligands, usually has the mean of two or three independent searches. Any CCSD(T) value with outer waters is ωB97M-V's, plus what CCSD(T) changes in the reaction without them, in which each proton is for this counted as H₃O⁺ less H₂O. There is none if a species has another form among the waters.", "free_energies": "All methods share the terms for nuclear motion: a rigid rotor with B3LYP-D4's unscaled harmonic vibrations, from differences of its forces, with Grimme's free-rotor entropy for modes under about 100 cm⁻¹. Small imaginary wavenumbers, which waters' nearly free turns often give, count as real. The terms include the spin's multiplicity and the symmetry number, which for a complex and its clusters is that of its donors on the nearest ideal polyhedron, halved if it's chiral and its ligand isn't. A linear complex has the whole molecule's, if that is larger. Other forms, conformers and orbital degeneracy aren't counted. Solutes are at 1 mol/L, and water is the pure liquid.", "energies": "Final energies are single points by PySCF, in the def2-TZVPD basis with density fitting, in SMD's continuum of water at 25 °C, with SMD18's radii for Br and I and at least 2 Å for each metal. Elements past Kr have def2's scalar-relativistic core potentials, and there is no other relativity, no spin–orbit coupling and no counterpoise correction. The second continuum is C-PCM, with 1.2 times the van der Waals radii (1.32 Å for H, and at least 2.4 Å for metals) and no surface tensions. The values in a vacuum are on the same structures. There most ions with two or more negative charges don't bind their last electrons, which only the basis holds in. Open shells are unrestricted. Several fillings of the centre's open shell were tried where its levels lie close.", "water": "With outer waters, a water molecule's chemical potential is the step from (H₂O)₁₂ to (H₂O)₁₃, by the means of about 16 searches of each. Without them, it's that of one molecule in the continuum, at 55.34 mol/L.", "properties": "Charges, spins and Wiberg's bond orders are of ωB97M-V's orbitals in SMD, in intrinsic atomic orbitals that are built on the free atoms' Hartree–Fock orbitals. The frontier levels are that calculation's too, where the lowest empty one is often a diffuse state, and the dipole is about the centre of mass.", "tests": "Of 464 species that were searched again with twice the starts, 13 came out over 14 kJ/mol lower with outer waters, which is 2.5 powers of ten in a constant, and 13 as much higher. The largest fall was 25 kJ/mol. Of 925 searches of outer waters on ions that had several, 1 ended over 25 kJ/mol above their middle one, or the lower of two. Such a stray is left out, but wouldn't be noticed in a complex with a ligand, which nearly always has only one. In 189 reactions with no outer waters, ωB97M-V/def2-QZVPPD was 2.9 kJ/mol from the main method on average (4.2% of their free energies' mean size). In 189 reactions with no outer waters, ωB97M-V by Psi4 was 0.9 kJ/mol from the main method on average (1.3% of their free energies' mean size).", "runs": "The runs below include those on rival forms, whose warnings needn't apply to the forms that are used."}, "results": [{"model": "with 12 outer waters", "equation": "[Cu(H₂O)₆]²⁺ + C₆H₄NO₂⁻ ⇌ [Cu(C₆H₄NO₂)(H₂O)₄]⁺ + 2 H₂O", "known_error": "Against 553 binding constants that were measured, or follow from measured constants, ωB97M-V's values with 12 outer waters were 2.5 powers of ten off on average (50% of their mean size), with a mean error of +1.8. The other methods' average misses were: PBE0-D3(BJ) 3.3, r²SCAN-D4 2.9, CCSD(T) 2.5 (on 131). Between like-charged cases that differ only in the ion or the ligand, the 2741 changes were off by 67% of their measured mean size, and 92% of the 1754 of a power of ten or more had the right sign. Within one oxidation state, the 2708 changes were off by 67% of their measured mean size, and 92% of the 1736 of a power of ten or more had the right sign. The check of ωB97M-V, whose marks were 2 powers of ten, 50% and 85%, was missed. For the 172 with a ligand that we class, like this one, as binding by two donors, the mean error was +2.3, with a standard deviation of 1.8. For the 137 with this case's charges, the mean error was +1.3, with a standard deviation of 2.0. For the 59 with this ion, the mean error was +2.8, with a standard deviation of 2.0. For the 3 with this ligand, the mean error was +1.9.", "scatter": "Independent searches of one solute's outer waters scatter by about 6 kJ/mol, which here is a standard deviation of about 1.3 in the value.", "log₁₀ K of binding": {"ωB97M-V": 9.9, "PBE0-D3(BJ)": 10.9, "r²SCAN-D4": 10.5}, "agreement": "The 3 methods agree in sign, and span 1.0, or 10% of ωB97M-V's value. They share the structures and the model of the water, whose errors aren't in that spread."}, {"model": "with no outer waters", "equation": "[Cu(H₂O)₆]²⁺ + C₆H₄NO₂⁻ ⇌ [Cu(C₆H₄NO₂)(H₂O)₄]⁺ + 2 H₂O", "known_error": "Against 553 binding constants that were measured, or follow from measured constants, ωB97M-V's values with no outer waters were 9.3 powers of ten off on average (185% of their mean size), with a mean error of +9.3. The other methods' average misses were: PBE0-D3(BJ) 10.0, r²SCAN-D4 10.1, LC-ωPBE-D3(BJ) 10.4, CCSD(T) 9.1 (on 188). Between like-charged cases that differ only in the ion or the ligand, the 2741 changes were off by 121% of their measured mean size, and 93% of the 1754 of a power of ten or more had the right sign. Within one oxidation state, the 2708 changes were off by 120% of their measured mean size, and 93% of the 1736 of a power of ten or more had the right sign. The check of ωB97M-V, whose marks were 2 powers of ten, 50% and 85%, was missed. For the 172 with a ligand that we class, like this one, as binding by two donors, the mean error was +9.8, with a standard deviation of 4.6. For the 137 with this case's charges, the mean error was +7.7, with a standard deviation of 4.2. For the 59 with this ion, the mean error was +9.6, with a standard deviation of 5.4. For the 3 with this ligand, the mean error was +7.0.", "log₁₀ K of binding": {"ωB97M-V": 16.8, "PBE0-D3(BJ)": 18.0, "r²SCAN-D4": 18.9, "LC-ωPBE-D3(BJ)": 19.3}, "agreement": "The 4 methods agree in sign, and span 2.5, or 15% of ωB97M-V's value. They share the structures and the model of the water, whose errors aren't in that spread.", "in_another_continuum": {"ωB97M-V in C-PCM": 22.0}}], "free_energy's_parts_kJ_per_mol": {"ωB97M-V energy in a vacuum": -860.4, "ωB97M-V SMD solvation": 778.3, "B3LYP-D4 nuclear motion, with spin and symmetry": -13.9, "total with no outer waters": -95.9, "ωB97M-V change to the model with outer waters": 39.6, "total with 12 outer waters": -56.4}, "species": [{"species": "[Cu(H₂O)₆]²⁺", "spin": "doublet", "spins_tried": ["doublet"], "ωB97M-V_⟨S²⟩": 0.751, "coordination_number": 6, "shape": "octahedral", "bonds_to_the_centre": [{"donor": "H₂O", "B3LYP-D4_lengths_Å": [2.022, 2.025, 2.027, 2.028, 2.302, 2.309], "ωB97M-V_bond_orders": [0.18, 0.18, 0.18, 0.18, 0.07, 0.07]}], "ωB97M-V_charges_e": {"Cu": 1.49, "H₂O, on average": 0.09}, "ωB97M-V_spin_on_the_centre": 0.81, "most_positive_proton": {"on": "O", "ωB97M-V_charge_e": 0.442, "B3LYP-D4_bond_length_Å": 0.973}, "ωB97M-V_levels_eV": {"highest filled": -11.1, "lowest empty": -1.126}, "ωB97M-V_dipole_D": 3.8, "ωB97M-V_SMD_solvation_energy_kJ_per_mol": -919.8, "B3LYP-D4_zero_point_energy_kJ_per_mol": 385.2, "B3LYP-D4_symmetric_stretch_of_the_bonds_to_the_centre_cm⁻¹": 373, "symmetry_number": 24, "searched": {"relaxations by the learned potential": 264, "constitutions ranked by DFT": 8, "forms that DFT began to relax": 6}, "other_forms": [{"form": "[Cu(H₂O)₅]²⁺", "spin": "doublet", "shape": "square pyramidal", "donors": {"H₂O": 5}, "free_energy_above_it_with_no_outer_waters_kJ_per_mol": {"ωB97M-V": 5.5, "PBE0-D3(BJ)": 2.9, "r²SCAN-D4": 5.8, "LC-ωPBE-D3(BJ)": -0.2}}, {"form": "[Cu(H₂O)₄]²⁺", "spin": "doublet", "shape": "square planar", "donors": {"H₂O": 4}, "free_energy_above_it_with_no_outer_waters_kJ_per_mol": {"ωB97M-V": 33.1, "PBE0-D3(BJ)": 29.0, "r²SCAN-D4": 35.6, "LC-ωPBE-D3(BJ)": 23.6}}], "its_clusters_with_outer_waters": [{"hydrogen_bonds_given_to_the_outer_waters": 12, "hydrogen_bonds_taken_from_them": 5, "ωB97M-V_charge_on_them_e": 0.58, "B3LYP-D4_bonds_to_the_centre_Å": {"H₂O": [2.018, 2.023, 2.03, 2.035, 2.403, 2.435]}, "ωB97M-V_chemical_potential_less_that_with_no_outer_waters_kJ_per_mol": -25.5}, {"hydrogen_bonds_given_to_the_outer_waters": 12, "hydrogen_bonds_taken_from_them": 4, "ωB97M-V_charge_on_them_e": 0.6, "B3LYP-D4_bonds_to_the_centre_Å": {"H₂O": [1.963, 1.994, 2.066, 2.082, 2.33, 2.508]}, "ωB97M-V_chemical_potential_less_that_with_no_outer_waters_kJ_per_mol": -27.8}, {"hydrogen_bonds_given_to_the_outer_waters": 12, "hydrogen_bonds_taken_from_them": 4, "ωB97M-V_charge_on_them_e": 0.62, "B3LYP-D4_bonds_to_the_centre_Å": {"H₂O": [2.004, 2.019, 2.022, 2.033, 2.425, 2.428]}, "ωB97M-V_chemical_potential_less_that_with_no_outer_waters_kJ_per_mol": -25.9}]}, {"species": "C₆H₄NO₂⁻", "spin": "singlet", "ωB97M-V_most_negative_donor's_charge_e": -0.77, "ωB97M-V_levels_eV": {"highest filled": -9.471, "lowest empty": 0.878}, "ωB97M-V_dipole_D": 15.02, "ωB97M-V_SMD_solvation_energy_kJ_per_mol": -305.9, "B3LYP-D4_zero_point_energy_kJ_per_mol": 238.0, "symmetry_number": 1, "searched": {"relaxations by the learned potential": 176, "constitutions ranked by DFT": 1, "forms that DFT began to relax": 3}, "its_clusters_with_outer_waters": [{"hydrogen_bonds_given_to_the_outer_waters": 0, "hydrogen_bonds_taken_from_them": 5, "ωB97M-V_charge_on_them_e": -0.36, "ωB97M-V_chemical_potential_less_that_with_no_outer_waters_kJ_per_mol": -7.6}, {"hydrogen_bonds_given_to_the_outer_waters": 0, "hydrogen_bonds_taken_from_them": 6, "ωB97M-V_charge_on_them_e": -0.41, "ωB97M-V_chemical_potential_less_that_with_no_outer_waters_kJ_per_mol": -10.1}, {"hydrogen_bonds_given_to_the_outer_waters": 0, "hydrogen_bonds_taken_from_them": 5, "ωB97M-V_charge_on_them_e": -0.38, "ωB97M-V_chemical_potential_less_that_with_no_outer_waters_kJ_per_mol": -8.5}]}, {"species": "[Cu(C₆H₄NO₂)(H₂O)₄]⁺", "spin": "doublet", "spins_tried": ["doublet"], "ωB97M-V_⟨S²⟩": 0.752, "coordination_number": 6, "shape": "octahedral", "opposite_each_other": ["H₂O and H₂O", "H₂O and carboxyl O of C₆H₄NO₂", "H₂O and ring N of C₆H₄NO₂"], "bonds_to_the_centre": [{"donor": "carboxyl O of C₆H₄NO₂", "B3LYP-D4_lengths_Å": [1.974], "ωB97M-V_bond_orders": [0.23]}, {"donor": "ring N of C₆H₄NO₂", "B3LYP-D4_lengths_Å": [1.995], "ωB97M-V_bond_orders": [0.24]}, {"donor": "H₂O", "B3LYP-D4_lengths_Å": [2.036, 2.055, 2.393, 2.401], "ωB97M-V_bond_orders": [0.16, 0.15, 0.06, 0.06]}], "ωB97M-V_charges_e": {"Cu": 1.42, "C₆H₄NO₂": -0.68, "H₂O, on average": 0.07}, "ωB97M-V_spin_on_the_centre": 0.75, "most_positive_proton": {"on": "O", "ωB97M-V_charge_e": 0.439, "B3LYP-D4_bond_length_Å": 0.972}, "ωB97M-V_levels_eV": {"highest filled": -10.132, "lowest empty": -0.564}, "ωB97M-V_dipole_D": 20.86, "ωB97M-V_SMD_solvation_energy_kJ_per_mol": -385.8, "B3LYP-D4_zero_point_energy_kJ_per_mol": 498.3, "symmetry_number": 1, "searched": {"relaxations by the learned potential": 220, "constitutions ranked by DFT": 32, "forms that DFT began to relax": 9}, "other_forms": [{"form": "[Cu(C₆H₄NO₂)(H₂O)₃]⁺", "spin": "doublet", "shape": "square pyramidal", "donors": {"ring N of C₆H₄NO₂": 1, "carboxyl O of C₆H₄NO₂": 1, "H₂O": 3}, "free_energy_above_it_with_no_outer_waters_kJ_per_mol": {"ωB97M-V": -2.4, "PBE0-D3(BJ)": -5.2, "r²SCAN-D4": -3.4, "LC-ωPBE-D3(BJ)": -7.3}}, {"form": "[Cu(C₆H₄NO₂)(H₂O)₂]⁺", "spin": "doublet", "shape": "square planar", "donors": {"ring N of C₆H₄NO₂": 1, "carboxyl O of C₆H₄NO₂": 1, "H₂O": 2}, "free_energy_above_it_with_no_outer_waters_kJ_per_mol": {"ωB97M-V": 12.0, "PBE0-D3(BJ)": 6.3, "r²SCAN-D4": 11.2, "LC-ωPBE-D3(BJ)": 2.8}}], "B3LYP-D4_harmonic_wavenumbers_cm⁻¹": "69i 49i 43 44 66 72 76 102 110 120 123 144 156 159 163 175 196 201 259 264 276 282 349 352 361 371 430 452 461 479 498 547 627 644 666 707 717 776 845 855 934 1010 1051 1052 1065 1111 1152 1196 1297 1340 1390 1471 1507 1570 1575 1576 1580 1630 1650 1668 3207 3221 3230 3232 3736 3739 3763 3766 3813 3814 3842 3844", "B3LYP-D4_atoms_Å": "Cu 0.000 0.000 0.000; N -1.228 -0.138 -1.566; C -1.091 0.446 -2.760; C -2.040 0.261 -3.769; C -3.146 -0.549 -3.515; C -3.277 -1.154 -2.261; C -2.292 -0.923 -1.307; C -2.324 -1.521 0.084; O -1.328 -1.199 0.834; O -3.254 -2.256 0.431; H -0.208 1.070 -2.905; H -1.902 0.751 -4.734; H -3.903 -0.711 -4.286; H -4.125 -1.795 -2.018; O 1.370 1.238 -0.901; O 1.336 -1.803 -0.832; O -1.103 2.005 0.729; O 1.106 -0.025 1.709; H 1.565 0.811 1.897; H 1.357 2.135 -0.528; H 2.214 -1.869 -0.425; H -1.360 2.556 -0.027; H -0.576 2.593 1.292; H 1.515 -1.702 -1.780; H 2.285 0.926 -0.796; H 0.571 -0.214 2.498", "forms_compared_with_outer_waters": {"about": "Each is from its own search, and as DFT left it. Their free energies are by ωB97M-V and the learned potential's vibrations, and are unsure by about 10 kJ/mol. ", "forms": [{"form": "[Cu(C₆H₄NO₂)(H₂O)₄]⁺", "spin": "doublet", "shape": "octahedral", "donors": {"ring N of C₆H₄NO₂": 1, "carboxyl O of C₆H₄NO₂": 1, "H₂O": 4}, "free_energy_kJ_per_mol": 0}, {"form": "[Cu(C₆H₄NO₂)(H₂O)₃]⁺", "spin": "doublet", "shape": "square pyramidal", "donors": {"ring N of C₆H₄NO₂": 1, "carboxyl O of C₆H₄NO₂": 1, "H₂O": 3}, "free_energy_kJ_per_mol": 2}]}, "its_clusters_with_outer_waters": [{"hydrogen_bonds_given_to_the_outer_waters": 8, "hydrogen_bonds_taken_from_them": 4, "ωB97M-V_charge_on_them_e": 0.34, "B3LYP-D4_bonds_to_the_centre_Å": {"carboxyl O of C₆H₄NO₂": [2.002], "ring N of C₆H₄NO₂": [2.01], "H₂O": [2.016, 2.021, 2.408, 2.499]}, "ωB97M-V_chemical_potential_less_that_with_no_outer_waters_kJ_per_mol": -13.6}], "the_first_cluster's_B3LYP-D4_atoms_Å": "Cu 0.000 0.000 0.000; N -0.743 -0.680 -1.739; C -0.615 -0.117 -2.944; C -1.191 -0.691 -4.079; C -1.916 -1.874 -3.945; C -2.043 -2.455 -2.679; C -1.437 -1.825 -1.597; C -1.481 -2.376 -0.194; O -0.866 -1.670 0.687; O -2.060 -3.446 0.044; H -0.041 0.809 -2.993; H -1.066 -0.207 -5.049; H -2.379 -2.344 -4.815; H -2.595 -3.381 -2.525; O 0.759 1.677 -0.822; O 2.093 -1.288 -0.454; O -1.974 1.308 0.438; O 0.759 0.425 1.824; H 0.973 1.366 2.043; H 0.509 2.481 -0.303; H 2.448 -1.474 0.439; H -1.593 2.189 0.622; H -2.386 1.013 1.281; H 1.850 -2.176 -0.824; H 1.746 1.629 -0.908; H 0.176 0.115 2.574; O 3.318 0.998 -1.248; H 3.011 0.083 -1.028; H 3.994 1.205 -0.585; O 0.189 -5.020 0.890; H 0.397 -4.446 1.658; H -0.699 -4.706 0.629; O -0.692 -0.469 3.881; H -0.456 -1.413 3.773; H -1.616 -0.352 3.554; O -0.185 1.972 5.020; H 0.130 2.005 5.936; H -0.263 1.018 4.787; O 1.166 2.911 2.857; H 0.763 2.671 3.729; H 2.060 3.234 3.042; O 2.696 -1.481 2.272; H 2.163 -0.654 2.255; H 3.511 -1.272 2.752; O -0.340 3.607 0.726; H -0.412 4.550 0.518; H 0.186 3.539 1.559; O -2.766 2.719 4.339; H -2.716 3.500 3.766; H -1.839 2.557 4.633; O 1.385 -3.752 -1.330; H 2.173 -4.270 -1.605; H 1.016 -4.227 -0.551; O 0.332 -2.917 2.826; H -0.137 -2.494 2.068; H 1.238 -2.548 2.765; O -3.047 0.449 2.865; H -3.938 0.073 2.910; H -3.068 1.280 3.407; O 3.630 -5.206 -2.151; H 4.409 -5.008 -1.607; H 3.898 -4.964 -3.052"}], "run_times": ["a search by a learned potential (OrbMol-v2, with a cheap continuum), with single points by B3LYP-D4 in C-PCM water in PySCF, 3 runs (3 to 19 atoms): 18 to 197 s each on 8 vCPUs (AMD EPYC, Intel Xeon).", "relaxation of the likeliest forms by B3LYP-D4 in C-PCM water, in PySCF (19 atoms): 597 s on 8 vCPUs (AMD EPYC).", "a search by a learned potential (OrbMol-v2, with a cheap continuum), with single points and forces by B3LYP-D4 in C-PCM water in PySCF (19 atoms): 230 s on 8 vCPUs (AMD EPYC).", "relaxation of the likeliest forms by B3LYP-D4 in C-PCM water, in PySCF, 2 runs (3 to 13 atoms): 17 to 186 s each on 4 vCPUs (AMD EPYC).", "vibrations by B3LYP-D4 in C-PCM water, in PySCF, 2 runs (3 to 13 atoms): 5 to 374 s each on 4 vCPUs (AMD EPYC).", "def2-TZVPD single points in PySCF, in four functionals in SMD water, and in ωB97M-V also in C-PCM and a vacuum, 8 runs (3 to 23 atoms): 11 to 2,011 s each on 4 vCPUs (AMD EPYC).", "vibrations by B3LYP-D4 in C-PCM water, in PySCF, 6 runs (13 to 26 atoms): 98 to 1,392 s each on 16 vCPUs (AMD EPYC, Intel Xeon).", "a search of outer waters by a learned potential (OrbMol-v2, with a cheap continuum), 8 runs (49 to 62 atoms): 709 to 1,662 s each on 32 vCPUs (AMD EPYC, Intel Xeon).", "relaxation with outer waters by B3LYP-D4 in C-PCM water, in PySCF, 6 runs (49 to 55 atoms): 601 to 1,263 s each on 16 vCPUs (AMD EPYC).", "vibrations with outer waters by B3LYP-D4 in C-PCM water, in PySCF, 20 runs (49 to 62 atoms): 1,130 to 3,470 s each on 32 vCPUs (AMD EPYC, Intel Xeon).", "def2-TZVPD single points in PySCF, in three functionals in SMD water, 6 runs (49 to 55 atoms): 785 to 1,498 s each on 16 vCPUs (AMD EPYC, Intel Xeon).", "a search by a learned potential (OrbMol-v2, with a cheap continuum), with single points and forces by B3LYP-D4 in C-PCM water in PySCF (29 atoms): 1,113 s on 16 vCPUs (AMD EPYC).", "relaxation of the likeliest forms by B3LYP-D4 in C-PCM water, in PySCF (29 atoms): 1,095 s on 16 vCPUs (AMD EPYC).", "def2-TZVPD single points in PySCF, in four functionals in SMD water, and in ωB97M-V also in C-PCM and a vacuum (26 atoms): 1,118 s on 8 vCPUs (AMD EPYC).", "relaxation with outer waters by B3LYP-D4 in C-PCM water, in PySCF, 2 runs (59 to 62 atoms): 1,242 to 1,355 s each on 32 vCPUs (AMD EPYC, Intel Xeon).", "def2-TZVPD single points in PySCF, in three functionals in SMD water, 2 runs (59 to 62 atoms): 1,535 to 1,988 s each on 32 vCPUs (AMD EPYC)."]}